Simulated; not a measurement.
{"formula": "NaPrTe2", "space_group": "Fd-3m", "property": "orbital make-up of the electronic states", "method": {"name": "r²SCAN+rVV10, with Löwdin's projections of the states", "program": "our DFT code", "known_error": "In our tests on 61 crystals, our DFT code and VASP agreed within 0.05 eV on a centre and 1 point on a share nine times in ten, but another choice of orbitals often changes a share by 10 to 60% of itself, and typically moves a centre by 0.1 eV, or by 0.3 for an early metal's d and 0.7 for a metal's p."}, "notes": ["Our DFT code projects the states on free atoms' orbitals, made orthogonal by Löwdin's method, and our own script averages over energy, so counts and shares are approximate.", "A shell's centre is the mean energy of the middle 80% of its filled states, over all its element's atoms, and its marks are the means around their 10% and 90% points. Its count includes its share of the bonds, so a formally empty shell has one too.", "Energies are from the valence-band top, and states are counted down to −17 eV. A shell may have gaps between its marks, so its centre is a mean and needn't be a level. Weight in a distant band can pull a mark far out, and the centre too.", "The shares of the highest filled and the lowest empty state are means over any states that are degenerate with them. Those within 0.3 eV can differ, since a flatter band nearby can outweigh that state.", "The rest of the states lies in shells that aren't named, such as most elements' outer s, or in no orbital, as between the atoms. Most metals' empty p shells aren't projected on, so their neighbours' counts and shares take in part of that weight.", "The d shell of Pr is wide enough to take in part of the neighbours' states, so its weight in the filled states can be too high.", "These states are calculated without spin–orbit coupling, which would split Te 5p.", "The remaining notes are on the crystal's structure and ground state.", "Pr is calculated as trivalent, with its 4f electrons held in the core, so their moment and levels are left out. Its PAW file is pslibrary's, regenerated with an added f projector that was set by agreement with VASP.", "The gap in r²SCAN+rVV10 is typically 20 to 30% too narrow, by our tests.", "With spin–orbit coupling a gap in r²SCAN+rVV10 is usually too narrow, so it needn't be nearer the real one than the gap without.", "The ground state's values with spin–orbit coupling are our DFT code's without it, plus the changes that VASP finds in r²SCAN, since our DFT code can't add it with our PAW files that hold 4f electrons in the core."], "caution": "The crystal's structure or ground state is in some doubt; see the notes after the results.", "values": {"filled_shells": {"Pr 5d": {"electrons_per_atom": 1.9, "centre_eV": null, "lower_mark_eV": null, "upper_mark_eV": -1.0}, "Te 5s": {"electrons_per_atom": 1.7, "centre_eV": -10.01, "lower_mark_eV": -10.3, "upper_mark_eV": -9.6}, "Te 5p": {"electrons_per_atom": 4.8, "centre_eV": -1.58, "lower_mark_eV": -2.7, "upper_mark_eV": -0.6}}, "shares_within_0.3_eV_of_the_valence_band_top_percent": {"Te 5p": 94, "Pr 5d": 4, "the rest": 2}, "shares_within_0.3_eV_of_the_conduction_band_bottom_percent": {"Pr 5d": 87, "Te 5p": 7, "the rest": 6}, "shares_of_the_highest_filled_state_percent": {"Te 5p": 99, "the rest": 1}, "shares_of_the_lowest_empty_state_percent": {"Pr 5d": 92, "Te 5p": 3, "the rest": 6}}, "structure": {"origin_choice": 2, "cell": {"a": 12.869}, "sites": [["Na", "16c", 0, 0, 0], ["Pr", "16d", 0.5, 0.5, 0.5], ["Te", "32e", 0.2516, 0.2516, 0.2516]], "relaxed_in": "r²SCAN+rVV10", "starting_structure": "a measured one from the Crystallography Open Database"}, "ground_state": {"method": "r²SCAN+rVV10", "program": "our DFT code", "energy_above_hull_meV_per_atom": 0, "magnetic_order_without_4f_moments": "none"}, "notes_on_the_results": {"notes": ["Part of Pr 5d lies far down, among the s bands, which pull its lower mark down to −7.8 eV, and can pull its centre too, which comes out at −2.20 eV, so neither is given as a value.", "The remaining notes are on the crystal's structure and ground state.", "An estimate puts this formula's other structure higher. It rests on a stored DFT result in VASP's r²SCAN, shifted by a fit to the scale of our DFT code's r²SCAN+rVV10. Only the shift depends on a structure that a learned potential relaxed.", "The ground state's band edges weren't searched for again with spin–orbit coupling, so its gap with that may be too wide."]}, "run_times": {"this_property": ["Our DFT code, r²SCAN+rVV10 single point with density of states (16 atoms, 4×4×4 k-mesh, 8×8×8 k-mesh for the density of states): 26 s on 16 vCPUs (AMD EPYC)."]}}